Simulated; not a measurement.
{"series": "Exchange of OiPr in Zn(OiPr)2 with a co-reactant, in the gas", "what_changes": "the co-reactant", "about": "These values are gathered from the members' own records, and the series may have further members that aren't given here. A pair of members is compared in the methods that have both. The methods disagree on it if two put it in opposite orders, each by more than any stated margin, and it's otherwise too close to tell if one is within that margin. Signs are counted likewise. A percentage is null where the mean size is within the margin. Agreement between methods doesn't show that they're right.", "quantities": [{"quantity": "the reaction's enthalpy at 298 K, in kJ/mol", "methods_and_checks": ["Single points, in Gaussian bases, on PBE0-D3(BJ) structures, with shared vibrational and spin–orbit terms. CCSD(T) is in a triple-zeta basis, with MP2's correction to quadruple zeta. A member may never have been made. The check that follows covers only the members that are marked as within it. On 30 measured exchange enthalpies (nearly all the mean, per ligand, of replacing all of a centre's halides, methyls or hydrides with HF or water), ωB97M-V is off by a mean of 5 kJ/mol (11%), and passes the marks that were set beforehand."], "members": [{"member": "HF, which leaves F on the centre and gives H–OiPr", "ωB97M-V": -31.0, "PBE0-D3(BJ)": -28.5, "r²SCAN-D4": -28.8, "ωB97M(2)": -26.3, "CCSD(T)": -18.0}, {"member": "NH3, which leaves NH2 on the centre and gives H–OiPr", "ωB97M-V": 17.4, "PBE0-D3(BJ)": 17.9, "r²SCAN-D4": 22.7, "ωB97M(2)": 20.3, "CCSD(T)": 22.5}, {"member": "H2O, which leaves OH on the centre and gives H–OiPr", "ωB97M-V": 0.3, "PBE0-D3(BJ)": 1.5, "r²SCAN-D4": 2.6, "ωB97M(2)": 2.3, "CCSD(T)": 7.7}, {"member": "H2S, which leaves SH on the centre and gives H–OiPr", "ωB97M-V": -56.1, "PBE0-D3(BJ)": -60.4, "r²SCAN-D4": -52.5, "ωB97M(2)": -52.0, "CCSD(T)": -46.8}], "agreement": {"margin": 4.0, "all methods": {"on_each_member's_sign": {"agree": 3, "disagree": 0, "too_close_to_tell": 1}, "on_each_pair's_order": {"agree": 6, "disagree": 0}}, "PBE0-D3(BJ) against ωB97M-V": {"on_each_member's_sign": {"agree": 3, "disagree": 0, "too_close_to_tell": 1}, "on_each_pair's_order": {"agree": 6, "disagree": 0}, "mean_difference": -0.025, "mean_absolute_difference_as_percent_of_the_mean_size": 8.1, "mean_absolute_difference_in_changes_between_members_as_percent_of_their_mean_size": 8.4}, "r²SCAN-D4 against ωB97M-V": {"on_each_member's_sign": {"agree": 3, "disagree": 0, "too_close_to_tell": 1}, "on_each_pair's_order": {"agree": 6, "disagree": 0}, "mean_difference": 3.35, "mean_absolute_difference_as_percent_of_the_mean_size": 12.8, "mean_absolute_difference_in_changes_between_members_as_percent_of_their_mean_size": 4.2}, "ωB97M(2) against ωB97M-V": {"on_each_member's_sign": {"agree": 3, "disagree": 0, "too_close_to_tell": 1}, "on_each_pair's_order": {"agree": 6, "disagree": 0}, "mean_difference": 3.43, "mean_absolute_difference_as_percent_of_the_mean_size": 13.1, "mean_absolute_difference_in_changes_between_members_as_percent_of_their_mean_size": 3.7}, "CCSD(T) against ωB97M-V": {"on_each_member's_sign": {"agree": 3, "disagree": 0, "too_close_to_tell": 1}, "on_each_pair's_order": {"agree": 6, "disagree": 0}, "mean_difference": 8.7, "mean_absolute_difference_as_percent_of_the_mean_size": 33.2, "mean_absolute_difference_in_changes_between_members_as_percent_of_their_mean_size": 10.2}}}, {"quantity": "the saddle point's enthalpy over the separate reactants at 298 K, in kJ/mol", "methods_and_checks": ["Single points, in Gaussian bases, on PBE0-D3(BJ) structures, with shared vibrational and spin–orbit terms. CCSD(T) is in a triple-zeta basis, with MP2's correction to quadruple zeta. A member may never have been made. The check that follows covers only the members that are marked as within it. A check on 9 measured activation energies (of β-hydride elimination from alkyls of B, Al and Ga, and of the decay of SiH4, Si2H6 and GeH4) missed its marks, as only 5 gave a saddle in PBE0. With ωB97M-V added for such saddles, 9 of the same cases give one, and ωB97M-V is off by a mean of 10 kJ/mol (6.3%), and most on Si2H6, whose saddle lies under its products. Its changes between like molecules are 83% off, and too few are clear for a verdict. Any complex of the two reactants isn't calculated here. Where a Lewis acid meets a base such as NH3 or H2O, the barrier from their complex can be higher by 100 kJ/mol or more."], "members": [{"member": "HF, which leaves F on the centre and gives H–OiPr", "note": "The saddle lies below the separate reactants, which first bind to each other. In enthalpy the saddle lies below the separate products, so parting those takes more than this barrier.", "ωB97M-V": -51.7, "PBE0-D3(BJ)": -53.3, "r²SCAN-D4": -60.0, "ωB97M(2)": -47.0, "CCSD(T)": -50.1}, {"member": "NH3, which leaves NH2 on the centre and gives H–OiPr", "note": "The saddle lies below the separate reactants, which first bind to each other. In enthalpy the saddle lies below the separate products, so parting those takes more than this barrier.", "ωB97M-V": -3.6, "PBE0-D3(BJ)": -10.9, "r²SCAN-D4": -8.7, "ωB97M(2)": -0.3, "CCSD(T)": -7.5}, {"member": "H2O, which leaves OH on the centre and gives H–OiPr", "note": "The saddle lies below the separate reactants, which first bind to each other. In enthalpy the saddle lies below the separate products, so parting those takes more than this barrier.", "ωB97M-V": -23.1, "PBE0-D3(BJ)": -27.0, "r²SCAN-D4": -29.6, "ωB97M(2)": -19.5, "CCSD(T)": -26.4}, {"member": "H2S, which leaves SH on the centre and gives H–OiPr", "note": "The saddle lies below the separate reactants, which first bind to each other.", "ωB97M-V": -14.7, "PBE0-D3(BJ)": -27.7, "r²SCAN-D4": -28.1, "ωB97M(2)": -13.3, "CCSD(T)": -16.3}], "agreement": {"margin": 4.0, "all methods": {"on_each_member's_sign": {"agree": 3, "disagree": 0, "too_close_to_tell": 1}, "on_each_pair's_order": {"agree": 5, "disagree": 0, "too_close_to_tell": 1}}, "PBE0-D3(BJ) against ωB97M-V": {"on_each_member's_sign": {"agree": 3, "disagree": 0, "too_close_to_tell": 1}, "on_each_pair's_order": {"agree": 5, "disagree": 0, "too_close_to_tell": 1}, "mean_difference": -6.45, "mean_absolute_difference_as_percent_of_the_mean_size": 27.7, "mean_absolute_difference_in_changes_between_members_as_percent_of_their_mean_size": 24.6}, "r²SCAN-D4 against ωB97M-V": {"on_each_member's_sign": {"agree": 3, "disagree": 0, "too_close_to_tell": 1}, "on_each_pair's_order": {"agree": 5, "disagree": 0, "too_close_to_tell": 1}, "mean_difference": -8.32, "mean_absolute_difference_as_percent_of_the_mean_size": 35.8, "mean_absolute_difference_in_changes_between_members_as_percent_of_their_mean_size": 17.5}, "ωB97M(2) against ωB97M-V": {"on_each_member's_sign": {"agree": 3, "disagree": 0, "too_close_to_tell": 1}, "on_each_pair's_order": {"agree": 6, "disagree": 0}, "mean_difference": 3.25, "mean_absolute_difference_as_percent_of_the_mean_size": 14.0, "mean_absolute_difference_in_changes_between_members_as_percent_of_their_mean_size": 6.7}, "CCSD(T) against ωB97M-V": {"on_each_member's_sign": {"agree": 3, "disagree": 0, "too_close_to_tell": 1}, "on_each_pair's_order": {"agree": 6, "disagree": 0}, "mean_difference": -1.8, "mean_absolute_difference_as_percent_of_the_mean_size": 11.2, "mean_absolute_difference_in_changes_between_members_as_percent_of_their_mean_size": 11.9}}}]}